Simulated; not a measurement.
{"formula": "Sr2Zr7O16", "space_group": "R-3", "property": "effective masses", "method": {"name": "r²SCAN without spin–orbit coupling or phonons, as the bare bands' conductivity masses, averaged over each edge's carriers at 300 K", "program": "The DFT code and BoltzTraP2 26.3.1"}, "notes": ["A carrier's mass is the harmonic mean over directions.", "The distance to the next band is the least at one k-point, among the states within 0.1 eV of the edge.", "Coordinates of k are in the reciprocal axes of the conventional cell.", "The remaining notes are on the crystal's structure and ground state.", "The gap in r²SCAN is typically 20 to 30% too narrow, by our tests."], "caution": "Some of these results are doubtful; see the notes after them.", "values": {"electron_mass_mₑ": 3.6, "electron_masses_by_direction_mₑ": {"in the ab plane": 7.0, "along c": 1.8}, "electron_density_of_states_mass_mₑ": 11, "effective_density_of_conduction_states_at_300_K_per_cm3": 9.2e+20, "conduction_bottom_at": "near k = (0.57, −0.38, 1.17)", "distance_to_the_next_conduction_band_eV": 0.01, "hole_mass_mₑ": 3.7, "hole_masses_by_direction_mₑ": {"in the ab plane": 2.6, "along c": 37}, "hole_density_of_states_mass_mₑ": 4.1, "effective_density_of_valence_states_at_300_K_per_cm3": 2.1e+20, "valence_top_at": "zone-boundary point k = (0, 0, 1.5)", "distance_to_the_next_valence_band_eV": 0.13}, "structure": {"cell": {"a": 6.417, "c": 26.834}, "sites": [["Sr", "6c", 0, 0, 0.3335], ["Zr", "3a", 0, 0, 0], ["Zr", "18f", 0.0016, 0.3715, 0.885], ["O", "6c", 0, 0, 0.2368], ["O", "6c", 0, 0, 0.4283], ["O", "18f", 0.0056, 0.2802, 0.9577], ["O", "18f", 0.0134, 0.2898, 0.1367]], "relaxed_in": "r²SCAN", "starting_structure": "a calculated one from the Materials Project"}, "ground_state": {"method": "r²SCAN", "program": "dft", "energy_above_hull_meV_per_atom": 0, "magnetic_order": "none"}, "notes_on_the_results": {"on_the_method": {"known_error": "We have no test on bands as narrow as its electrons' and holes', whose masses depend strongly on the functional, and whose real carriers often hop as small polarons."}}, "run_times": {"this_property": ["r²SCAN single point with band energies, 5 runs (25 atoms, 32 k-points): from 6 s (bands at 35 k-points) to 30 s (bands at 320 k-points) on 16 vCPUs (AMD EPYC), summing to 1.9 min.", "r²SCAN single point with band energies (25 atoms, 32 k-points, bands at 1 k-point): 7 s on 4 vCPUs (AMD EPYC).", "BoltzTraP2, band interpolation and Boltzmann transport (25 atoms, 10 bands, 537 irreducible k-points): 5 s on 4 vCPUs (AMD EPYC).", "Together these used 32 vCPU-minutes."]}}